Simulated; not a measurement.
{"formula": "Ti4Ta2NbMo2", "space_group": "P-1", "property": "electric field gradients and quadrupole couplings", "method": {"name": "r²SCAN", "program": "dft", "known_error": "In our tests on 74 crystals, 83 quadrupole couplings of various elements lay typically 10% from the measured ones, and within 25% four times in five, though small ones can be far off."}, "notes": ["The gradients are for atoms at rest. Vzz is the tensor's principal value of largest size. A coupling is the size of eQVzz/h, for the isotope's tabulated quadrupole moment Q (Stone, IAEA, INDC(NDS)-0833, 2021). A site's number counts its element's sites in the structure's order.", "Spin–orbit coupling is left out, which can move the gradients at and beside Ta. In our tests it moved some heavy elements' by next to nothing, and Bi's in Bi₂Se₃ by over half."], "caution": "Some of these results are doubtful; see the notes after them.", "structure": {"cell": {"a": 5.341, "b": 5.364, "c": 5.357, "alpha": 94.04, "beta": 93.93, "gamma": 94.09}, "sites": [["Ti", "2i", 0.2447, 0.9083, 0.5579], ["Ti", "2i", 0.4427, 0.7559, 0.091], ["Ta", "2i", 0.096, 0.4405, 0.7596], ["Nb", "1a", 0, 0, 0], ["Mo", "2i", 0.3318, 0.3366, 0.3349]], "relaxed_in": "r²SCAN", "starting_structure": "a calculated one from the Alexandria database"}, "values": {"sites": {"Ti1": {"Vzz_1e21_V_per_m2": -1.2, "asymmetry": 0.95, "isotope": "49Ti", "quadrupole_coupling_size_MHz": 7.17, "highest_NQR_line_MHz": 1.39}, "Ti2": {"Vzz_1e21_V_per_m2": -0.96, "asymmetry": 0.31, "isotope": "49Ti", "quadrupole_coupling_size_MHz": 5.73, "highest_NQR_line_MHz": 1.22}, "Ta": {"Vzz_1e21_V_per_m2": 6.12, "asymmetry": 0.86, "isotope": "181Ta", "quadrupole_coupling_size_MHz": 469, "highest_NQR_line_MHz": 92.6}, "Nb": {"Vzz_1e21_V_per_m2": -5.21, "asymmetry": 0.47, "Vzz_axis": "at 58° to its shortest bond (to Ta)", "isotope": "93Nb", "quadrupole_coupling_size_MHz": 40.3, "highest_NQR_line_MHz": 6.6}, "Mo": {"Vzz_1e21_V_per_m2": -3.86, "asymmetry": 0.09, "isotope": "95Mo", "quadrupole_coupling_size_MHz": 2.06, "highest_NQR_line_MHz": 0.616}}}, "ground_state": {"method": "r²SCAN", "program": "dft", "energy_above_hull_meV_per_atom": 44, "magnetic_order": "none"}, "notes_on_the_results": {"notes": ["By Löwdin's projections, Nb's d orbitals hold 4.54 electrons, and dxy + dx²−y² − (dxz + dyz)/2 − dz² is +0.12, with z along the axis of Vzz. These counts move charge from anions to cations, so they compare only between sites with like neighbours, and to about 0.03 electron. A positive imbalance makes Vzz more positive, but uneven p orbitals, which aren't counted, often outweigh it.", "At Ti1, Ti2, Ta and Mo, a coarser mesh of k-points may change the gradient by up to a quarter, or by 0.04 × 10²¹ V/m² where it is small.", "Where the asymmetry is near 1, Vzz's sign and axis say little."]}, "run_times": {"this_property": ["r²SCAN single point with electric field gradients, 2 runs (9 atoms): 42 s (1,296 k-points) and 85 s (2,662 k-points) on 16 vCPUs (AMD EPYC).", "r²SCAN single point (9 atoms, 630 k-points): 31 s on 16 vCPUs (AMD EPYC).", "Together these used 42 vCPU-minutes."]}}